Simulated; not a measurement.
{"material": "amorphous Si₇₀K₃₀ oxide", "nominal_atomic_percent": {"K": 11.76, "O": 60.78, "Si": 27.45}, "how_its_cells_were_made": "The learned potential PET-MAD-S 1.6 cooled 6 melts of about 102 atoms (starting temperature 3500 to 4400 K) at 77 to 96 K/ps, with its pressure corrected to DFT's, to 45% of their starting temperature, and then to 300 K in a few ps. VASP, in r²SCAN+rVV10 without spin, then relaxed each glass's atoms and volume at 0 K. Springs kept the hot anions from pairing. So fast a quench leaves more disorder than a real glass has, and the composition may really crystallise or unmix.", "cell": "Number 1 of 6. One cell's values scatter about the glass's.", "atoms_in_the_cell": {"K": 12, "O": 62, "Si": 28}, "structure": {"method": "A learned potential's quench, last relaxed in r²SCAN+rVV10 by our DFT code.", "cubic_cell_side_angstrom": 11.724, "positions_angstrom": {"K": [[2.59, 9.27, 8.12], [5.28, 6.97, 7.36], [6.94, 1.28, 2.95], [8.86, 6.5, 3.43], [8.08, 1.68, 6.14], [3.18, 0.18, 2.53], [10.03, 11.25, 9.71], [9.59, 3.4, 0.18], [1.91, 1.14, 11.02], [1.04, 9.13, 0.65], [0.73, 0.45, 6.98], [4.8, 4.77, 2.92]], "O": [[0.64, 9.2, 9.67], [1.31, 4.75, 1.25], [5.01, 9.78, 7.36], [4.61, 1.65, 9.79], [9.86, 0.1, 1.99], [7.88, 10.54, 11.38], [6.42, 11.26, 9.26], [9.29, 2.56, 3.96], [8.47, 6.98, 10.58], [2.1, 3.51, 3.44], [5.94, 3.53, 11.1], [9.28, 8.52, 0.75], [5.25, 2.7, 4.69], [11.34, 10.12, 5.45], [5.22, 10.52, 11.56], [3.94, 8.24, 0.3], [1.51, 6.02, 3.6], [0.81, 11.64, 1.46], [6.57, 1.06, 11.4], [0.21, 1.98, 4.51], [9.6, 5.86, 1.05], [5.07, 9.52, 2.32], [2.49, 4.08, 10.61], [11.31, 4.3, 3.39], [2.22, 5.12, 8.04], [6.84, 5.34, 9.41], [9.79, 11.54, 7.07], [2.2, 6.55, 11.28], [7.4, 9.11, 8.31], [1.62, 3.44, 6.1], [4.26, 1.89, 0.77], [6.64, 8.47, 0.57], [6.74, 11.08, 6.51], [0.08, 4.85, 10.64], [3.49, 9.96, 5.46], [4.83, 5.88, 11.26], [11.39, 7.63, 4.5], [2.81, 0.05, 8.55], [0.42, 5.7, 6.08], [4.57, 1.54, 7.08], [9.49, 4.91, 9.38], [5.9, 9.25, 4.81], [11.48, 6.66, 8.71], [11.0, 7.44, 11.06], [9.08, 10.96, 4.5], [8.41, 6.81, 7.89], [8.02, 10.07, 2.3], [3.93, 7.53, 9.39], [10.89, 1.11, 11.42], [2.83, 1.48, 5.0], [11.57, 4.1, 8.06], [6.28, 7.12, 3.21], [2.65, 2.62, 8.49], [10.64, 9.53, 2.96], [4.54, 4.48, 9.01], [9.16, 8.97, 6.35], [5.0, 0.09, 4.91], [9.93, 8.72, 8.89], [2.04, 7.68, 5.63], [1.52, 9.35, 3.73], [11.22, 2.22, 2.01], [3.84, 7.9, 3.82]], "Si": [[6.44, 10.35, 7.91], [4.47, 1.56, 5.43], [2.78, 8.78, 4.66], [11.21, 0.76, 1.21], [5.2, 10.4, 5.75], [10.78, 2.7, 3.5], [1.04, 4.58, 7.06], [11.1, 5.16, 9.21], [5.4, 8.37, 3.52], [3.74, 7.08, 10.87], [2.98, 4.08, 9.05], [1.5, 5.1, 11.4], [9.43, 10.63, 2.95], [5.54, 4.83, 10.25], [7.95, 9.39, 0.82], [9.59, 7.07, 0.07], [5.18, 9.16, 0.75], [1.07, 4.64, 2.84], [8.29, 6.02, 9.33], [8.77, 8.41, 7.82], [6.5, 11.27, 10.87], [3.7, 1.33, 8.45], [1.7, 2.59, 4.73], [0.92, 6.71, 4.96], [11.67, 9.21, 4.16], [9.77, 10.47, 5.93], [5.22, 2.04, 11.26], [11.3, 8.07, 9.57]]}}, "density": {"method": "The volume that VASP's r²SCAN+rVV10 gave after the learned potential's quench.", "known_error": "It was 4% from the measured density (root mean square) in 45 oxide glasses and dense films.", "g_per_cm3": 2.32}, "thermal_conductivity": {"method": "Calculated by the harmonic theory of Allen and Feldman, in r²SCAN+rVV10 without spin, by our plane-wave PAW DFT code. That relaxed the cell's atoms again at its volume, to 0.003 eV/Å, and found its force constants by perturbation theory, at 500 eV and Γ. They were interpolated to 4×4×4 wavevectors, with the long-ranged forces of the Born charges. A mode's diffusivity sums its couplings to the others by the heat flux, and we gave that sum's delta function a Gaussian's standard deviation of 1.3 meV, which is four spacings of the lower half of the modes. The modes have Bose–Einstein statistics, and the structure is frozen at every temperature. Anharmonicity, the long free paths of sound waves, any electrons' heat and a film's interfaces are left out.", "known_error": "It usually reads low, and it failed its check on films. For about 55 bulk oxide glasses at room temperature, it gave a median 0.8 of the measured value, and 0.65 to 1.1 for eight in ten. About a quarter of those were measured as diffusivities, which we multiplied by our own heat capacities. For 19 oxide and nitride films the median was 0.8 too, but that range was 0.5 to 1.6, and it predicted the changes between one laboratory's films no better than assuming none. In–Zn and In–Ga–Zn oxides read 0.45 to 0.75, and no oxide of Hf or Zr could be checked. Other temperatures are nearly unchecked, and the cold values can be much lower still, as Si₃N₄'s was at 100 K.", "at_300_k_w_per_m_k": 0.66, "along_x_y_and_z_at_300_k_w_per_m_k": [0.627, 0.615, 0.738], "by_temperature_w_per_m_k": {"100 K": 0.361, "150 K": 0.475, "200 K": 0.555, "250 K": 0.614, "300 K": 0.66, "400 K": 0.724, "500 K": 0.765, "600 K": 0.792}}, "dielectric_response": {"method": "Perturbation theory in r²SCAN+rVV10 by our DFT code, on a shifted 2×2×2 mesh, with the ions' part from the harmonic modes at Γ. One soft mode can dominate that part in a cell.", "known_error": "These weren't themselves checked against measurements. In 356 oxide cells both constants were a median 2% above those of a method in VASP, whose static constant erred by about 25% against measured oxides. That one was 1.6 to 1.8 times too high for five of nine films with much La or Zr, and only 0.4 to 0.6 of the four highest measured constants, those of Nb₂O₅, SrTa₂O₆, LaLuO₃ and a bismuth borate.", "electronic_dielectric_constant": 2.21, "static_dielectric_constant": 6.28, "mean_born_charges_e": {"K": 1.17, "O": -1.6, "Si": 3.04}}, "run_times": ["r²SCAN+rVV10 relaxation, perturbation theory with a field and Allen–Feldman sums in our DFT code (102 atoms): 496 s on 16 vCPUs (AMD EPYC)."]}